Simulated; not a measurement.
{"formula": "HgSnSe", "space_group": "P3m1", "property": "surface energy and work function", "of": {"face": "(0 1 -1 2)", "terminations": ["Se, with Sn at 0.44 Å beneath it as cut", "Hg, with Sn at 0.80 Å beneath it as cut"]}, "method": {"name": "r²SCAN+rVV10 on a slab", "program": "dft", "known_error": "In our r²SCAN tests, work functions were 0.2 eV too low on average and up to 0.7 (37 faces of 16 crystals), and five elements' mean surface energies within 21% of measurement; compounds' are untested."}, "notes": ["The surface stress is rough: in our test on one face of a metal, it went from 0.8 to 1.9 N/m with the mesh and the thickness.", "The cut breaks 10.4 Hg–Se (3.17 Å), 2.6 Hg–Sn (3.08 Å) and 2.6 Sn–Se (2.83 Å) bonds per nm², for the two new faces together.", "The slab's two sides differ, so its energy and stress are their means, and any pair of numbers is in the order of the terminations.", "The slab is bare and stoichiometric. A learned potential (PET-OMat) chose its cut and starting positions, from which r²SCAN+rVV10 relaxed it, with its middle held. A reconstruction may have been missed, and no other thickness was tried.", "The values leave out spin–orbit coupling."], "caution": "Some of these results are doubtful; see the notes after them.", "values": {"mean_surface_energy_J_per_m2": 0.35, "work_function_eV": null, "mean_tensile_surface_stress_averaged_over_directions_N_per_m": 0.6, "outer_atoms_move_out_from_slab_middle_A": [{"Se": 0.02}, {"Hg": 0.09}]}, "structure": {"cell": {"a": 4.23, "c": 5.324}, "sites": [["Hg", "1a", 0, 0, 0], ["Sn", "1b", "1/3", "2/3", 0.3514], ["Se", "1c", "2/3", "1/3", 0.6195]], "relaxed_in": "r²SCAN+rVV10", "starting_structure": "a calculated one from the Alexandria database", "slab": {"atoms": 21, "thickness_A": 15.1, "surface_cell": {"a": 4.23, "b": 9.06, "gamma": 90.0}}}, "ground_state": {"method": "r²SCAN+rVV10", "program": "dft", "energy_above_hull_meV_per_atom": 82, "magnetic_order": "none"}, "notes_on_the_results": {"notes": ["The crystal has next to no gap, but the slab has one of 0.22 eV, and its Fermi level is taken at the middle of that. So its levels are unreliable, and aren't given as values.", "The atoms of so soft a crystal can stay where the learned potential left them, with forces under the limit, so the outer atoms' moves are unsure.", "Another cut of this face gives 0.36 J/m², as the mean of its two sides.", "The remaining notes are on the crystal's structure and ground state.", "Another structure of this formula, one from Alexandria in space group Cmme, lies 39 meV per atom below the crystal.", "The ground state's bands, in r²SCAN+rVV10, touch or overlap only slightly, and that functional can close a real gap.", "Spin–orbit coupling takes the ground state's density of states at the Fermi level from 0.13 to 0.15 per eV per atom."]}, "run_times": {"this_property": ["The learned potential PET-OMat, first guess at the structure, which DFT may not use (3 atoms): 7 s on 4 vCPUs (AMD EPYC).", "The learned potential PET-OMat, screening and relaxations of candidate slabs, 3 runs (at most 112 atoms): from 38 s (1 face) to 3.4 min (13 faces) on 16 vCPUs, summing to 4.8 min.", "r²SCAN+rVV10 relaxation in a fixed cell, 6 runs (cell with vacuum): from 18 s (9 atoms, 81 k-points, 5 steps) to 2.5 min (21 atoms, 36 k-points, 10 steps) on 16 vCPUs, summing to 7.2 min.", "r²SCAN+rVV10 single point, 7 runs: from 33 s (12 atoms, 143 k-points, cell with vacuum) to 1.8 min (24 atoms, 77 k-points, cell with vacuum) on 16 vCPUs (Intel Xeon), summing to 7.8 min.", "r²SCAN+rVV10 single point, 4 runs: from 20 s (9 atoms, 169 k-points, cell with vacuum) to 2.1 min (3 atoms, 2,418 k-points) on 4 vCPUs (Intel Xeon), summing to 4.4 min.", "r²SCAN+rVV10 single point with band energies, 3 runs (cell with vacuum): from 73 s (21 atoms, 78 k-points, bands at 21 k-points) to 3.5 min (24 atoms, 77 k-points, bands at 22 k-points) on 16 vCPUs, summing to 7.1 min.", "Together these used 7.5 vCPU-hours.", "These runs were for 6 cuts of its faces together."]}}